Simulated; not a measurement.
{"formula": "La2AgGaS5", "space_group": "Cmc2_1", "property": "Seebeck coefficient against doping and temperature", "of": {"carriers": "electrons"}, "method": {"name": "Boltzmann equation at a constant relaxation time, on HSE06's bands with spin–orbit coupling, as our own script fitted them to its levels and r²SCAN's", "program": "The DFT code and BoltzTraP2 26.3.1", "known_error": "In our only tests with gaps over 1 eV in r²SCAN, on three oxides and TiCoSb, whose gaps reach 2.2 eV, it fell short of all 14 measured coefficients, typically by a third. Our checks add no k-points between the lines that a note describes, so a value can occasionally be off by several times what they show, above all where many bands cross near an edge, as in a supercell."}, "notes": ["Each mass is that of one parabolic band with as many electrons and the same conductivity or Seebeck coefficient.", "While one sign of carrier conducts, the coefficient depends on how the relaxation time changes with energy, and not on its length. The second set of values has scattering in proportion to the density of states, which in doped crystals missed measurements by more, nearly always falling short, and sometimes had the wrong sign.", "The highest power factor is sought among the dopings of 10¹⁷ to 10²¹ per cm³ that give the coefficient the carriers' own sign, and leave the Fermi level within 0.5 eV of the gap.", "Doping only moves the Fermi level in the static crystal's bands, which is crude at 10²¹ per cm³. Phonon drag and polarons are left out, and whether the crystal can be so doped or so heated isn't calculated.", "The remaining notes are on the crystal's structure and ground state.", "r²SCAN puts Cu's and Ag's filled d levels too high, so such a compound's gap is typically 0.6 to 1.1 eV too narrow, and can close."], "caution": "Some of these results are doubtful; see the notes after them.", "values": {"net_doping_per_cm3": [1e+18, 1e+19, 1e+20, 1e+21], "seebeck_coefficient_microvolt_per_K": {"300 K": [-563, -365, -164, -28], "600 K": [-613, -414, -214, -54], "900 K": [-647, -448, -250, -79]}, "seebeck_coefficient_with_scattering_by_density_of_states_microvolt_per_K": {"300 K": [-570, -371, -173, 4], "600 K": [-613, -414, -212, -22], "900 K": [-636, -437, -236, -49]}, "seebeck_coefficient_by_axis_microvolt_per_K": {"a": {"300 K": [-561, -362, -162, -29], "600 K": [-611, -412, -213, -57], "900 K": [-646, -448, -250, -83]}, "b": {"300 K": [null, null, null, -64], "600 K": [null, null, null, -86], "900 K": [null, null, null, -99]}, "c": {"300 K": [null, null, -176, null], "600 K": [-621, -422, -221, null], "900 K": [null, null, null, null]}}, "conductivity_over_relaxation_time_1e18_per_ohm_m_s": {"300 K": [0.04, 0.4, 4.0, 32], "600 K": [0.039, 0.39, 3.8, 32], "900 K": [0.037, 0.37, 3.6, 31]}, "conductivity_over_relaxation_time_by_axis_1e18_per_ohm_m_s": {"a": {"300 K": [0.1, 1.0, 10, 77], "600 K": [0.096, 0.96, 9.5, 78], "900 K": [0.091, 0.91, 9.0, 77]}, "b": {"300 K": [null, null, null, 1.6], "600 K": [null, null, null, 1.6], "900 K": [null, null, null, 1.6]}, "c": {"300 K": [null, null, 1.9, null], "600 K": [0.019, 0.19, 1.9, null], "900 K": [null, null, null, null]}}, "fermi_level_above_the_conduction_band_bottom_eV": {"300 K": [-0.11, -0.05, 0.02, 0.29], "600 K": [-0.27, -0.15, -0.01, 0.27], "900 K": [-0.43, -0.25, -0.06, 0.26]}, "conductivity_mass_in_electron_masses": {"300 K": [0.7, 0.7, 0.71, 0.88], "600 K": [0.73, 0.73, 0.74, 0.89], "900 K": [0.77, 0.77, 0.78, 0.91]}, "seebeck_mass_in_electron_masses": {"300 K": [1.7, 1.7, 1.5, 0.93], "600 K": [1.3, 1.3, 1.2, 0.91], "900 K": [1.1, 1.1, 1.1, 0.92]}, "highest_power_factor_over_relaxation_time_1e10_W_per_m_K2_s": {"300 K": 11, "600 K": 18, "900 K": 26}, "doping_at_that_power_factor_per_cm3": {"300 K": 9e+19, "600 K": 2e+20, "900 K": 3e+20}, "seebeck_coefficient_at_that_power_factor_microvolt_per_K": {"300 K": -178, "600 K": -178, "900 K": -172}, "gap_of_these_bands_eV": 2.11}, "structure": {"cell": {"a": 3.954, "b": 17.635, "c": 11.471}, "sites": [["Ag", "4a", 0, 0.2261, 0], ["La", "4a", 0, 0.1215, 0.34], ["La", "4a", 0, 0.128, 0.7231], ["Ga", "4a", 0, 0.4341, 0.5735], ["S", "4a", 0, 0.0409, 0.9701], ["S", "4a", 0, 0.2916, 0.3473], ["S", "4a", 0, 0.3194, 0.6642], ["S", "4a", 0, 0.3674, 0.0266], ["S", "4a", 0, 0.4982, 0.7475]], "relaxed_in": "r²SCAN", "starting_structure": "a calculated one from the Alexandria database"}, "ground_state": {"method": "r²SCAN", "program": "dft", "energy_above_hull_meV_per_atom": 42, "magnetic_order": "none"}, "notes_on_the_results": {"notes": ["The bands are r²SCAN's, corrected by a fit to HSE06's own levels at 36 k-points. Near the edges the fit misses a point that is left out of it by about 6 meV, on average.", "The bands have a gap of 2.11 eV, against a gap of 1.49 eV in r²SCAN with spin–orbit coupling. HSE06 places f bands only roughly, so these results would be unreliable if the narrow f bands of La lay near a band edge, which this calculation doesn't tell.", "Within 0.3 eV of their bottom, the conduction bands have minima at Γ (one valley), at the zone-boundary point k = (0, 1, 0.5) (one valley, in one spin–orbit branch, 0.12 eV higher) and at a point near k = (0, 0.37, 0) (2 valleys, 0.26 eV higher). Here k is in the reciprocal axes of the conventional cell. Valleys with a barrier of under 15 meV between them count as one. Where the coupling parts the spins, a valley that is named for a point may lie beside it. Where two bands cross, the interpolation can make the crossing look like a valley.", "The sums count the calculated bands' states within 1.2 eV of the band edges, with BoltzTraP2's limit on the Fermi function's argument (fd._FD_XMAX) set to 60. For the second set, our script finds the mean squared velocity at each energy in bins of 0.005 meV, on up to eight randomly shifted k-meshes.", "BoltzTraP2 interpolated the bands from 356 k-points that symmetry leaves distinct, and misses further points near the edges by about 1 meV. The crystal's lattice planes lie up to 11.5 Å apart, so each k-point near a band edge was put on a line of 12 across the zone, at right angles to those planes. As a check, the sums were repeated with lines of half as many, and with a Fourier series that is smoother from one line to the next, each time with other random shifts. That changes the given tables of Seebeck coefficients and conductivities by 4% or less, with a coefficient's size taken as at least 86 μV/K and at most 500. Any that it changes by over 5%, or doesn't give, is null, as is an axis's coefficient wherever its conductivity is. So is any mass or power factor that rests on one, or itself changes by over 10%, or whose best doping isn't settled. The values along an axis are null wherever it conducts under 2% as well as the best, since the fit's errors of a few meV can exceed the bands' own dispersion along it.", "The values without an axis are for grains of all orientations side by side. It can conduct under 5% as well along b as it does at best, so the coefficient there is of little use."]}, "run_times": {"this_property": ["r²SCAN+SOC single point with band energies, 8 runs (18 atoms, 24 k-points): from 28 s (bands at 2 k-points) to 1.9 min (bands at 49 k-points) on 16 vCPUs (Intel Xeon), summing to 9.6 min.", "Gaussian-process model of a hybrid's correction to the bands, 3 runs: 2 to 3 s each on 4 vCPUs (AMD EPYC), summing to 7 s.", "HSE06+SOC single point with band energies, 3 runs (18 atoms, 10 k-points, light settings): from 4.8 min to 5.3 min (both of those: bands at 9 k-points) on 32 vCPUs (Intel Xeon), summing to 15 min.", "r²SCAN+SOC single point with band energies, 2 runs (18 atoms, 24 k-points): 4.7 min (bands at 81 k-points) and 11 min (bands at 82 k-points) on 16 vCPUs (Intel Xeon).", "BoltzTraP2, band interpolation and Boltzmann transport, 3 runs (18 atoms, 26 bands): from 19 s to 31 s (both of those: 356 irreducible k-points) on 4 vCPUs (AMD EPYC), summing to 75 s.", "BoltzTraP2, band interpolation and search for valleys (18 atoms, 26 bands, 199 irreducible k-points): 5 s on 4 vCPUs (AMD EPYC).", "Together these used 15 vCPU-hours."]}}